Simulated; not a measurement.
{"formula": "CsCdBr3", "space_group": "P6_3/mmc", "property": "infrared spectrum", "method": {"name": "r²SCAN+rVV10, from the harmonic vibrations at Γ and the Born charges, with the response to a field in r²SCAN", "program": "dft", "known_error": "In our tests of r²SCAN on 200 measured infrared and Raman lines of 41 crystals, half of the frequencies were within 1.6% and nine in ten within 7%, soft ones worst, but no intensity was compared with a measurement."}, "notes": ["By symmetry, the optical modes are A1g + E1g + 3E2g, seen in Raman spectra alone; 2A2u + 3E1u, seen in infrared spectra alone; and A2g + 2B1g + B1u + 2B2u + 2E2u, seen in neither.", "Only a few kinds of bond are examined in naming a mode's motion, so it may also stretch others.", "The lines are at their harmonic, transverse frequencies. Stability away from Γ wasn't calculated. Intensities are areas, averaged over directions and for a mole of the formula as it's written. A relative one has the largest as 100, and is null where symmetry forbids the line. Brackets give the direction of the field that is absorbed. Only the main shares of the kinetic energy are given.", "The remaining notes are on the crystal's structure and ground state.", "The gap of a halide in r²SCAN+rVV10 is typically 25 to 35% too narrow, by our tests."], "caution": "Some of these results are doubtful; see the notes after them.", "values": {"infrared_active_lines": 5, "strongest_line_cm-1": 110, "its_intensity_km_per_mol": 134, "total_intensity_km_per_mol": 349, "highest_polar_longitudinal_frequency_cm-1": 176, "lines": [{"frequency_cm-1": 34, "symmetry": "B1g", "relative_intensity": null, "raman_active": false, "kinetic_energy": "Cs 100%"}, {"frequency_cm-1": 34, "symmetry": "A2u (∥ c)", "relative_intensity": 12, "raman_active": false, "kinetic_energy": "Cs 73%, Br 18%"}, {"frequency_cm-1": 36, "symmetry": "A2g", "relative_intensity": null, "raman_active": false, "kinetic_energy": "Br 100%"}, {"frequency_cm-1": 42, "symmetry": "E2g", "relative_intensity": null, "raman_active": true, "kinetic_energy": "Cs 85%"}, {"frequency_cm-1": 52, "symmetry": "E1u (⊥ c)", "relative_intensity": 27, "raman_active": false, "kinetic_energy": "Cs 70%, Br 18%"}, {"frequency_cm-1": 54, "symmetry": "E2u", "relative_intensity": null, "raman_active": false, "kinetic_energy": "Cd 71%, Br 29%"}, {"frequency_cm-1": 61, "symmetry": "B1u", "relative_intensity": null, "raman_active": false, "kinetic_energy": "Br 100%"}, {"frequency_cm-1": 62, "symmetry": "E1g", "relative_intensity": null, "raman_active": true, "kinetic_energy": "Br 100%"}, {"frequency_cm-1": 78, "symmetry": "E2g", "relative_intensity": null, "raman_active": true, "kinetic_energy": "Br 86%"}, {"frequency_cm-1": 88, "symmetry": "E1u (⊥ c)", "relative_intensity": 26, "raman_active": false, "kinetic_energy": "Br 81%, Cd 16%"}, {"frequency_cm-1": 102, "symmetry": "B2u", "relative_intensity": null, "raman_active": false, "kinetic_energy": "Br 53%, Cd 47%"}, {"frequency_cm-1": 110, "symmetry": "A2u (∥ c)", "relative_intensity": 100, "raman_active": false, "kinetic_energy": "Cd 67%, Br 33%", "motion": "stretches Cd–Br"}, {"frequency_cm-1": 110, "symmetry": "E2g", "relative_intensity": null, "raman_active": true, "kinetic_energy": "Br 100%", "motion": "stretches Cd–Br"}, {"frequency_cm-1": 119, "symmetry": "E2u", "relative_intensity": null, "raman_active": false, "kinetic_energy": "Br 71%, Cd 29%", "motion": "stretches Cd–Br"}, {"frequency_cm-1": 130, "symmetry": "B1g", "relative_intensity": null, "raman_active": false, "kinetic_energy": "Br 100%"}, {"frequency_cm-1": 156, "symmetry": "E1u (⊥ c)", "relative_intensity": 95, "raman_active": false, "kinetic_energy": "Br 51%, Cd 49%", "motion": "stretches Cd–Br"}, {"frequency_cm-1": 161, "symmetry": "A1g", "relative_intensity": null, "raman_active": true, "kinetic_energy": "Br 100%", "motion": "stretches Cd–Br"}, {"frequency_cm-1": 187, "symmetry": "B2u", "relative_intensity": null, "raman_active": false, "kinetic_energy": "Cd 53%, Br 47%", "motion": "stretches Cd–Br"}]}, "structure": {"cell": {"a": 7.637, "c": 6.656}, "sites": [["Cs", "2c", "1/3", "2/3", 0.25], ["Cd", "2a", 0, 0, 0], ["Br", "6h", 0.8321, 0.6642, 0.25]], "relaxed_in": "r²SCAN+rVV10", "starting_structure": "a measured one from the Crystallography Open Database"}, "ground_state": {"method": "r²SCAN+rVV10", "program": "dft", "energy_above_hull_meV_per_atom": 0, "magnetic_order": "none"}, "notes_on_the_results": {"notes": ["The second strongest line, at 156 cm⁻¹, is 95% as strong as the strongest, so a small error could make them change places.", "The Born charges, as means over directions and each element's atoms, are 1.39 for Cs, 2.25 for Cd and −1.22 for Br. A line's dipole needn't follow from the mean Born charges, since their principal values run from −1.43 to −0.84 for Br.", "The remaining notes are on the crystal's structure and ground state.", "The crystal's relaxation began in space group P6_3mc with 10 atoms in the primitive cell, and ended within 0.03 Å of the higher symmetry of space group P6_3/mmc."]}, "run_times": {"this_property": ["r²SCAN+rVV10 finite-difference Γ-point phonons with their ground state (10 atoms, 36 k-points): 22 s on 16 vCPUs (AMD EPYC).", "r²SCAN DFPT permittivity and Born charges with their ground state (10 atoms, 36 k-points, further k-points of its own for the field's response): 31 s on 4 vCPUs (AMD EPYC).", "Together these used 7.9 vCPU-minutes."]}}